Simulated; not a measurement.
{"formula": "Ta14AuS2", "space_group": "R-3", "property": "pair of antisites", "of": {"defect": "Au and Ta on each other's sites", "charge": 0}, "method": {"name": "r²SCAN supercell, relaxed in a fixed cell", "program": "dft", "known_error": "It wasn't checked against measurement; in our tests larger cells changed it by up to 0.52 eV, and may change it by more where the two atoms aren't neighbours or leave their sites."}, "notes": ["Two nearby atoms of unlike elements, from among Au and Ta, were exchanged in a supercell of 68 atoms that repeats every 10.6 Å, and all atoms were relaxed in the fixed cell.", "An element's sites are numbered in the order in which the structure lists them.", "The values leave out spin–orbit coupling."], "values": {"energy_to_exchange_two_nearby_atoms_eV": 0.23}, "structure": {"cell": {"a": 7.437, "c": 18.39}, "sites": [["Ta", "6c", 0, 0, 0.4198], ["Ta", "18f", 0.0057, 0.2598, 0.7046], ["Ta", "18f", 0.0337, 0.7639, 0.1249], ["Au", "3a", 0, 0, 0], ["S", "6c", 0, 0, 0.2111]], "relaxed_in": "r²SCAN", "starting_structure": "a calculated one from the Materials Cloud three-dimensional crystals database, as copied in the data set Massive Atomic Diversity"}, "ground_state": {"method": "r²SCAN", "program": "dft", "energy_above_hull_meV_per_atom": 3, "magnetic_order": "none"}, "notes_on_the_results": {"notes": ["The cheapest pair is Au–Ta1 (4.58 Å), whose exchange takes 0.23 eV.", "The mean distance to the atoms that were nearest to each site goes from 2.92 to 2.90 Å with Ta on Au's site (12 Ta) and from 2.91 to 2.91 Å with Au on Ta1's site (10 Ta, which end at 2.74 to 3.03 Å).", "A learned potential (PET-OMat) gave DFT its first guesses, and found no other low minimum by pushing the atoms around this pair, leaving aside any in which it goes back. Also relaxed: Au–Ta3 (2.98 Å), 1.18 eV higher. That comparison is only on the relaxation's coarser k-points. A further pair was relaxed only with that potential, which puts Au–Ta2 (2.86 Å) higher, though it can misrank them."]}, "run_times": {"this_property": ["The learned potential PET-OMat, relaxations of a supercell with an antisite pair (68 atoms, 3 defect positions): 21 s on 16 vCPUs (Intel Xeon).", "r²SCAN relaxation in a fixed cell, 3 runs (68 atoms, 3×3×3 k-mesh): from 2.2 min (5 steps) to 3.0 min (6 steps) on 16 vCPUs (AMD EPYC), summing to 7.7 min.", "r²SCAN single point, 6 runs: from 18 s (17 atoms, 8×8×8 k-mesh) to 4.9 min (68 atoms, 128 k-points) on 16 vCPUs (AMD EPYC), summing to 19 min.", "r²SCAN single point (17 atoms, 108 k-points): 20 s on 4 vCPUs (AMD EPYC).", "Together these used 7.2 vCPU-hours.", "Its runs, timed or not, include those on the perfect crystal."]}}